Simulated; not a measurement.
{"material": "amorphous In₀.₇Lu₀.₃O₀.₉₁N₀.₃₉ on GaN", "family": "amorphous insulators on GaN and silicon carbide", "design": {"channel": "GaN", "host": "In", "guest": "Lu", "share": 0.3, "nitrogen": 0.3}, "what": "one periodic stack of amorphous In₀.₇Lu₀.₃O₀.₉₁N₀.₃₉ and GaN(0001), with two interfaces", "formula": "Ga120In37Lu16H18N143O54", "method": "Quenched from the melt with the learned potential PET-MAD, and partly relaxed in r²SCAN with the channel's inner planes held. The barriers use this stack's line-up, HSE06 edges for the channel, and dielectric-dependent PBE0 edges for the vibrating glass. The channel is two mirrored halves, whose backs are capped with hydrogen and face each other across a gap.", "check_against_measurements": {"summary": "Barriers for holes were compared with 18 photoemission values from three groups, mostly of simple oxides on GaN. A change of insulator within one group's values was 0.63 eV off, against 1.03 eV for predicting no change, but among the metal oxides alone it was hardly better than predicting no change. Barriers for electrons failed the same check (1.6 eV off, no better than no change), and oxynitrides, the interface's own dipole and the other properties are unchecked.", "properties": {"barrier for holes": {"bar": "missed, with an error in a change of 0.63 eV, where 0.5 was allowed and predicting no change gives 1.03", "least_change_taken_as_resolved": "0.65 eV"}}, "failed": {"barrier for electrons": "an error in a change of 1.63 eV, against a bar of 0.50 and 1.60 for predicting no change"}}, "known_limit": "Against 12 measured cases on GaN and SiC, ten of this method's conduction edges were within about 0.8 eV, as often high as low. MgO's was about 3 eV too low, and that of an oxide of Al and Ti 1.5 eV too high. So a change in the barrier for electrons between insulators was no better than predicting none.", "caveats": ["By our own rule, a cell is partly crystallised if its cations' strongest Bragg peak is over half a perfect crystal's. Glassy ones have 0.15 to 0.4 of it, and some lie between.", "The hybrid's gaps of these glasses can miss those of real films by about 2 eV either way. Silica's is 9.9 eV against a measured 8.9 (Afanas'ev and Stesmans, 2000), and MgO's barriers on GaN are 2.3 eV for holes and 0.1 for electrons, against a measured 1.2 and 2.8 (Supardan and colleagues, 2019)."], "quench_ps": 13.8, "partly_crystallised": false, "strongest_bragg_peak_of_the_cations": 0.357, "barriers_ev": {"electrons": -1.623, "holes": 0.47}, "r2scan_gap_at_one_k_point_ev": 0.781, "largest_force_left_ev_angstrom": 0.652, "structure_from_learned_potential": {"lattice_angstrom": [[9.567, 5.524, 0.0], [-9.567, 5.524, 0.0], [0.0, 0.0, 48.253]], "sites_fractional": [["Ga", 0.9947, 0.4947, 0.5821], ["Ga", 0.1596, 0.8264, 0.582], ["Ga", 0.9968, 0.9946, 0.5826], ["Ga", 0.1633, 0.329, 0.5804], ["Ga", 0.3285, 0.6622, 0.5812], ["Ga", 0.3295, 0.163, 0.5805], ["Ga", 0.496, 0.4958, 0.58], ["Ga", 0.6647, 0.8301, 0.5807], ["Ga", 0.4973, 0.9959, 0.5809], ["Ga", 0.6629, 0.3307, 0.5827], ["Ga", 0.8307, 0.6629, 0.5825], ["Ga", 0.8296, 0.1649, 0.5812], ["N", 0.1624, 0.6625, 0.5684], ["N", 0.3283, 0.9933, 0.5688], ["N", 0.1628, 0.1606, 0.5674], ["N", 0.3314, 0.4989, 0.5675], ["N", 0.4967, 0.829, 0.5682], ["N", 0.497, 0.3296, 0.5679], ["N", 0.6649, 0.6634, 0.5682], ["N", 0.8307, 0.9971, 0.568], ["N", 0.6612, 0.164, 0.5681], ["N", 0.829, 0.4962, 0.5688], ["N", 0.9964, 0.8276, 0.5681], ["N", 0.9962, 0.3308, 0.5674], ["Ga", 0.1658, 0.666, 0.528], ["Ga", 0.3323, 0.9988, 0.528], ["Ga", 0.1658, 0.1655, 0.5276], ["Ga", 0.333, 0.4999, 0.5274], ["Ga", 0.4998, 0.8327, 0.5277], ["Ga", 0.5001, 0.3327, 0.5276], ["Ga", 0.6671, 0.6665, 0.5278], ["Ga", 0.8336, 0.0, 0.5279], ["Ga", 0.6664, 0.1669, 0.5278], ["Ga", 0.8329, 0.4996, 0.5282], ["Ga", 0.9995, 0.8328, 0.528], ["Ga", 0.9994, 0.3333, 0.5276], ["N", 0.0, 0.5, 0.5144], ["N", 0.1667, 0.8333, 0.5144], ["N", 0.0, 0.0, 0.5144], ["N", 0.1667, 0.3333, 0.5144], ["N", 0.3333, 0.6667, 0.5144], ["N", 0.3333, 0.1667, 0.5144], ["N", 0.5, 0.5, 0.5144], ["N", 0.6667, 0.8333, 0.5144], ["N", 0.5, 0.0, 0.5144], ["N", 0.6667, 0.3333, 0.5144], ["N", 0.8333, 0.6667, 0.5144], ["N", 0.8333, 0.1667, 0.5144], ["Ga", 0.0, 0.5, 0.4738], ["Ga", 0.1667, 0.8333, 0.4738], ["Ga", 0.0, 0.0, 0.4738], ["Ga", 0.1667, 0.3333, 0.4738], ["Ga", 0.3333, 0.6667, 0.4738], ["Ga", 0.3333, 0.1667, 0.4738], ["Ga", 0.5, 0.5, 0.4738], ["Ga", 0.6667, 0.8333, 0.4738], ["Ga", 0.5, 0.0, 0.4738], ["Ga", 0.6667, 0.3333, 0.4738], ["Ga", 0.8333, 0.6667, 0.4738], ["Ga", 0.8333, 0.1667, 0.4738], ["N", 0.1667, 0.6667, 0.4606], ["N", 0.3333, 1.0, 0.4606], ["N", 0.1667, 0.1667, 0.4606], ["N", 0.3333, 0.5, 0.4606], ["N", 0.5, 0.8333, 0.4606], ["N", 0.5, 0.3333, 0.4606], ["N", 0.6667, 0.6667, 0.4606], ["N", 0.8333, 1.0, 0.4606], ["N", 0.6667, 0.1667, 0.4606], ["N", 0.8333, 0.5, 0.4606], ["N", 0.0, 0.8333, 0.4606], ["N", 1.0, 0.3333, 0.4606], ["Ga", 0.1667, 0.6667, 0.42], ["Ga", 0.3333, 1.0, 0.42], ["Ga", 0.1667, 0.1667, 0.42], ["Ga", 0.3333, 0.5, 0.42], ["Ga", 0.5, 0.8333, 0.42], ["Ga", 0.5, 0.3333, 0.42], ["Ga", 0.6667, 0.6667, 0.42], ["Ga", 0.8333, 1.0, 0.42], ["Ga", 0.6667, 0.1667, 0.42], ["Ga", 0.8333, 0.5, 0.42], ["Ga", 0.0, 0.8333, 0.42], ["Ga", 1.0, 0.3333, 0.42], ["N", 0.0, 0.5, 0.4067], ["N", 0.1667, 0.8333, 0.4067], ["N", 0.0, 0.0, 0.4067], ["N", 0.1667, 0.3333, 0.4067], ["N", 0.3333, 0.6667, 0.4067], ["N", 0.3333, 0.1667, 0.4067], ["N", 0.5, 0.5, 0.4067], ["N", 0.6667, 0.8333, 0.4067], ["N", 0.5, 0.0, 0.4067], ["N", 0.6667, 0.3333, 0.4067], ["N", 0.8333, 0.6667, 0.4067], ["N", 0.8333, 0.1667, 0.4067], ["Ga", 0.0, 0.5, 0.3662], ["Ga", 0.1667, 0.8333, 0.3662], ["Ga", 0.0, 0.0, 0.3662], ["Ga", 0.1667, 0.3333, 0.3662], ["Ga", 0.3333, 0.6667, 0.3662], ["Ga", 0.3333, 0.1667, 0.3662], ["Ga", 0.5, 0.5, 0.3662], ["Ga", 0.6667, 0.8333, 0.3662], ["Ga", 0.5, 0.0, 0.3662], ["Ga", 0.6667, 0.3333, 0.3662], ["Ga", 0.8333, 0.6667, 0.3662], ["Ga", 0.8333, 0.1667, 0.3662], ["N", 0.1667, 0.6667, 0.3529], ["N", 0.3333, 1.0, 0.3529], ["N", 0.1667, 0.1667, 0.3529], ["N", 0.3333, 0.5, 0.3529], ["N", 0.5, 0.8333, 0.3529], ["N", 0.5, 0.3333, 0.3529], ["N", 0.6667, 0.6667, 0.3529], ["N", 0.8333, 1.0, 0.3529], ["N", 0.6667, 0.1667, 0.3529], ["N", 0.8333, 0.5, 0.3529], ["N", 0.0, 0.8333, 0.3529], ["N", 1.0, 0.3333, 0.3529], ["H", 0.3333, 1.0, 0.3318], ["H", 0.1667, 0.1667, 0.3318], ["H", 0.3333, 0.5, 0.3318], ["H", 0.5, 0.8333, 0.3318], ["H", 0.6667, 0.6667, 0.3318], ["H", 0.6667, 0.1667, 0.3318], ["H", 0.8333, 0.5, 0.3318], ["H", 0.0, 0.8333, 0.3318], ["H", 1.0, 0.3333, 0.3318], ["Ga", 0.0012, 0.5069, 0.0006], ["Ga", 0.1755, 0.8349, 0.9989], ["Ga", 0.0073, 0.0012, 0.9998], ["Ga", 0.1691, 0.337, 0.997], ["Ga", 0.334, 0.669, 0.0015], ["Ga", 0.3343, 0.1664, 0.9981], ["Ga", 0.5047, 0.5051, 0.9981], ["Ga", 0.6712, 0.8389, 0.9996], ["Ga", 0.5063, 0.0072, 0.9995], ["Ga", 0.6652, 0.3361, 0.9993], ["Ga", 0.8361, 0.6686, 0.0071], ["Ga", 0.8372, 0.1719, 0.0011], ["N", 0.1679, 0.6697, 0.0145], ["N", 0.3382, 0.0046, 0.0133], ["N", 0.1695, 0.1701, 0.0123], ["N", 0.3366, 0.5015, 0.0129], ["N", 0.5053, 0.8381, 0.0132], ["N", 0.4982, 0.3356, 0.0126], ["N", 0.6697, 0.6714, 0.0135], ["N", 0.84, 0.0043, 0.0128], ["N", 0.6718, 0.1729, 0.0136], ["N", 0.83, 0.4998, 0.0145], ["N", 0.006, 0.8345, 0.0132], ["N", 0.0039, 0.3381, 0.0131], ["Ga", 0.1669, 0.6673, 0.0541], ["Ga", 0.3344, 0.0013, 0.0533], ["Ga", 0.1682, 0.1683, 0.0529], ["Ga", 0.3333, 0.4993, 0.0531], ["Ga", 0.5006, 0.8344, 0.0536], ["Ga", 0.4992, 0.3333, 0.053], ["Ga", 0.6646, 0.6666, 0.0544], ["Ga", 0.8344, 0.0007, 0.0535], ["Ga", 0.6671, 0.1674, 0.0537], ["Ga", 0.8326, 0.4977, 0.0548], ["Ga", 0.0031, 0.8354, 0.0544], ["Ga", 0.0014, 0.334, 0.0533], ["N", 0.0, 0.5, 0.0671], ["N", 0.1667, 0.8333, 0.0671], ["N", 0.0, 0.0, 0.0671], ["N", 0.1667, 0.3333, 0.0671], ["N", 0.3333, 0.6667, 0.0671], ["N", 0.3333, 0.1667, 0.0671], ["N", 0.5, 0.5, 0.0671], ["N", 0.6667, 0.8333, 0.0671], ["N", 0.5, 0.0, 0.0671], ["N", 0.6667, 0.3333, 0.0671], ["N", 0.8333, 0.6667, 0.0671], ["N", 0.8333, 0.1667, 0.0671], ["Ga", 0.0, 0.5, 0.1076], ["Ga", 0.1667, 0.8333, 0.1076], ["Ga", 0.0, 0.0, 0.1076], ["Ga", 0.1667, 0.3333, 0.1076], ["Ga", 0.3333, 0.6667, 0.1076], ["Ga", 0.3333, 0.1667, 0.1076], ["Ga", 0.5, 0.5, 0.1076], ["Ga", 0.6667, 0.8333, 0.1076], ["Ga", 0.5, 0.0, 0.1076], ["Ga", 0.6667, 0.3333, 0.1076], ["Ga", 0.8333, 0.6667, 0.1076], ["Ga", 0.8333, 0.1667, 0.1076], ["N", 0.1667, 0.6667, 0.1209], ["N", 0.3333, 1.0, 0.1209], ["N", 0.1667, 0.1667, 0.1209], ["N", 0.3333, 0.5, 0.1209], ["N", 0.5, 0.8333, 0.1209], ["N", 0.5, 0.3333, 0.1209], ["N", 0.6667, 0.6667, 0.1209], ["N", 0.8333, 1.0, 0.1209], ["N", 0.6667, 0.1667, 0.1209], ["N", 0.8333, 0.5, 0.1209], ["N", 0.0, 0.8333, 0.1209], ["N", 1.0, 0.3333, 0.1209], ["Ga", 0.1667, 0.6667, 0.1615], ["Ga", 0.3333, 1.0, 0.1615], ["Ga", 0.1667, 0.1667, 0.1615], ["Ga", 0.3333, 0.5, 0.1615], ["Ga", 0.5, 0.8333, 0.1615], ["Ga", 0.5, 0.3333, 0.1615], ["Ga", 0.6667, 0.6667, 0.1615], ["Ga", 0.8333, 1.0, 0.1615], ["Ga", 0.6667, 0.1667, 0.1615], ["Ga", 0.8333, 0.5, 0.1615], ["Ga", 0.0, 0.8333, 0.1615], ["Ga", 1.0, 0.3333, 0.1615], ["N", 0.0, 0.5, 0.1747], ["N", 0.1667, 0.8333, 0.1747], ["N", 0.0, 0.0, 0.1747], ["N", 0.1667, 0.3333, 0.1747], ["N", 0.3333, 0.6667, 0.1747], ["N", 0.3333, 0.1667, 0.1747], ["N", 0.5, 0.5, 0.1747], ["N", 0.6667, 0.8333, 0.1747], ["N", 0.5, 0.0, 0.1747], ["N", 0.6667, 0.3333, 0.1747], ["N", 0.8333, 0.6667, 0.1747], ["N", 0.8333, 0.1667, 0.1747], ["Ga", 0.0, 0.5, 0.2153], ["Ga", 0.1667, 0.8333, 0.2153], ["Ga", 0.0, 0.0, 0.2153], ["Ga", 0.1667, 0.3333, 0.2153], ["Ga", 0.3333, 0.6667, 0.2153], ["Ga", 0.3333, 0.1667, 0.2153], ["Ga", 0.5, 0.5, 0.2153], ["Ga", 0.6667, 0.8333, 0.2153], ["Ga", 0.5, 0.0, 0.2153], ["Ga", 0.6667, 0.3333, 0.2153], ["Ga", 0.8333, 0.6667, 0.2153], ["Ga", 0.8333, 0.1667, 0.2153], ["N", 0.1667, 0.6667, 0.2286], ["N", 0.3333, 1.0, 0.2286], ["N", 0.1667, 0.1667, 0.2286], ["N", 0.3333, 0.5, 0.2286], ["N", 0.5, 0.8333, 0.2286], ["N", 0.5, 0.3333, 0.2286], ["N", 0.6667, 0.6667, 0.2286], ["N", 0.8333, 1.0, 0.2286], ["N", 0.6667, 0.1667, 0.2286], ["N", 0.8333, 0.5, 0.2286], ["N", 0.0, 0.8333, 0.2286], ["N", 1.0, 0.3333, 0.2286], ["H", 0.3333, 1.0, 0.2497], ["H", 0.1667, 0.1667, 0.2497], ["H", 0.3333, 0.5, 0.2497], ["H", 0.5, 0.8333, 0.2497], ["H", 0.6667, 0.6667, 0.2497], ["H", 0.6667, 0.1667, 0.2497], ["H", 0.8333, 0.5, 0.2497], ["H", 0.0, 0.8333, 0.2497], ["H", 1.0, 0.3333, 0.2497], ["O", 0.2882, 0.7012, 0.8121], ["In", 0.3787, 0.3491, 0.7517], ["In", 0.8398, 0.2439, 0.7271], ["O", 0.1712, 0.9881, 0.6687], ["In", 0.6627, 0.6532, 0.6435], ["In", 0.0125, 0.3812, 0.9446], ["O", 0.9987, 0.6551, 0.6772], ["N", 0.6763, 0.5657, 0.8333], ["O", 0.171, 0.0984, 0.8324], ["In", 0.6427, 0.6952, 0.9324], ["Lu", 0.6999, 0.4297, 0.7564], ["O", 0.8831, 0.322, 0.9107], ["O", 0.2066, 0.8512, 0.962], ["O", 0.4916, 0.9843, 0.6201], ["O", 0.7291, 0.644, 0.8994], ["N", 0.3962, 0.9911, 0.7236], ["O", 0.046, 0.3624, 0.7288], ["Lu", 0.8324, 0.9997, 0.6431], ["O", 0.3282, 0.6762, 0.964], ["In", 0.552, 0.1391, 0.8716], ["In", 0.8778, 0.026, 0.9429], ["O", 0.381, 0.9725, 0.7937], ["In", 0.0105, 0.9561, 0.807], ["In", 0.6679, 0.1683, 0.6432], ["O", 0.5301, 0.0223, 0.9621], ["N", 0.7659, 0.2668, 0.6856], ["N", 0.8213, 0.1625, 0.6199], ["Lu", 0.7958, 0.2837, 0.8128], ["Lu", 0.6209, 0.8968, 0.8857], ["O", 0.7738, 0.3735, 0.8543], ["In", 0.0352, 0.6808, 0.7218], ["N", 0.6139, 0.8388, 0.7946], ["O", 0.014, 0.9799, 0.9614], ["N", 0.8767, 0.9027, 0.8437], ["In", 0.4794, 0.4085, 0.8191], ["N", 0.852, 0.05, 0.7349], ["In", 0.2313, 0.0268, 0.7103], ["O", 0.1065, 0.0294, 0.8986], ["O", 0.705, 0.8532, 0.9619], ["O", 0.6423, 0.3276, 0.9618], ["In", 0.5607, 0.1565, 0.7022], ["O", 0.1523, 0.8119, 0.6217], ["Lu", 0.1462, 0.6395, 0.6485], ["Lu", 0.2074, 0.4913, 0.8232], ["In", 0.179, 0.9842, 0.9357], ["O", 0.8551, 0.4944, 0.7263], ["O", 0.7956, 0.4539, 0.7939], ["In", 0.3884, 0.5699, 0.8794], ["O", 0.3687, 0.3889, 0.9033], ["O", 0.4963, 0.4916, 0.6186], ["N", 0.2047, 0.6903, 0.7436], ["O", 0.0429, 0.8663, 0.7287], ["O", 0.148, 0.4681, 0.6687], ["O", 0.6522, 0.9772, 0.6701], ["N", 0.1633, 0.336, 0.9572], ["In", 0.3494, 0.0929, 0.824], ["In", 0.535, 0.5693, 0.7058], ["O", 0.9679, 0.5125, 0.9643], ["In", 0.2061, 0.7759, 0.7829], ["O", 0.8147, 0.8302, 0.6717], ["O", 0.995, 0.16, 0.6692], ["O", 0.5663, 0.0236, 0.907], ["O", 0.3269, 0.8136, 0.6703], ["In", 0.2127, 0.503, 0.7516], ["In", 0.484, 0.8796, 0.8236], ["O", 0.6574, 0.8217, 0.6197], ["N", 0.3313, 0.4714, 0.7208], ["O", 0.9966, 0.4958, 0.6203], ["In", 0.7494, 0.0265, 0.7741], ["Lu", 0.8999, 0.5978, 0.8259], ["N", 0.468, 0.71, 0.9134], ["Lu", 0.9772, 0.4326, 0.8729], ["O", 0.9004, 0.1651, 0.8036], ["In", 0.3387, 0.518, 0.9423], ["O", 0.3224, 0.6628, 0.6202], ["In", 0.4933, 0.3306, 0.6457], ["N", 0.5204, 0.5214, 0.959], ["In", 0.7344, 0.908, 0.7038], ["In", 0.9981, 0.3219, 0.6395], ["O", 0.3336, 0.1555, 0.6191], ["In", 0.3229, 0.485, 0.6425], ["In", 0.1566, 0.1526, 0.6404], ["O", 0.4874, 0.648, 0.6651], ["O", 0.3264, 0.1603, 0.9592], ["Lu", 0.1554, 0.3033, 0.6994], ["N", 0.332, 0.4784, 0.7847], ["O", 0.5206, 0.7459, 0.8528], ["O", 0.5249, 0.2768, 0.7318], ["O", 0.5913, 0.2887, 0.906], ["N", 0.1676, 0.3262, 0.6184], ["N", 0.6288, 0.4982, 0.6744], ["N", 0.6002, 0.5471, 0.7494], ["In", 0.4843, 0.1112, 0.7614], ["O", 0.0469, 0.7816, 0.8035], ["O", 0.4822, 0.1484, 0.6635], ["In", 0.8823, 0.0986, 0.8455], ["O", 0.8407, 0.1741, 0.9613], ["Lu", 0.9816, 0.8166, 0.6489], ["O", 0.8034, 0.9265, 0.9058], ["O", 0.262, 0.8854, 0.9088], ["O", 0.8304, 0.6657, 0.6208], ["O", 0.4431, 0.2556, 0.7878], ["In", 0.0201, 0.0269, 0.7517], ["In", 0.5268, 0.6723, 0.7656], ["N", 0.7048, 0.1945, 0.765], ["N", 0.992, 0.977, 0.6211], ["Lu", 0.2249, 0.223, 0.8714], ["Lu", 0.6575, 0.4546, 0.8744], ["N", 0.2012, 0.1745, 0.7311], ["O", 0.2061, 0.581, 0.8695], ["N", 0.4565, 0.2546, 0.8537], ["O", 0.6503, 0.3243, 0.6209], ["O", 0.3106, 0.3097, 0.6672], ["O", 0.0511, 0.2729, 0.8631], ["Lu", 0.9236, 0.8318, 0.8834], ["In", 0.3814, 0.7976, 0.7133], ["Lu", 0.3863, 0.8525, 0.938], ["In", 0.4928, 0.82, 0.6449], ["In", 0.7962, 0.4716, 0.6833], ["In", 0.1961, 0.7753, 0.8722], ["O", 0.3678, 0.9414, 0.8513], ["O", 0.3347, 0.4285, 0.8459], ["Lu", 0.6828, 0.1998, 0.9353], ["Lu", 0.4784, 0.3313, 0.9373], ["In", 0.6814, 0.7518, 0.8269], ["N", 0.5472, 0.7671, 0.7239], ["In", 0.3217, 0.9807, 0.6423], ["N", 0.6676, 0.0647, 0.8464], ["N", 0.9785, 0.6666, 0.8695], ["O", 0.9987, 0.4548, 0.8254]]}, "structure_after_r2scan": {"lattice_angstrom": [[9.567, 5.524, 0.0], [-9.567, 5.524, 0.0], [0.0, 0.0, 48.253]], "sites_fractional": [["Ga", 0.9958, 0.4959, 0.5813], ["Ga", 0.1608, 0.8286, 0.5816], ["Ga", 0.9963, 0.9961, 0.584], ["Ga", 0.1665, 0.3305, 0.5808], ["Ga", 0.3303, 0.6643, 0.5808], ["Ga", 0.3308, 0.1647, 0.5802], ["Ga", 0.4987, 0.4983, 0.5797], ["Ga", 0.6676, 0.8329, 0.5817], ["Ga", 0.499, 0.9973, 0.5805], ["Ga", 0.6651, 0.3324, 0.5814], ["Ga", 0.8325, 0.6646, 0.5825], ["Ga", 0.831, 0.1642, 0.5819], ["N", 0.1638, 0.6644, 0.5683], ["N", 0.3303, 0.9954, 0.5688], ["N", 0.1633, 0.1612, 0.5679], ["N", 0.333, 0.5003, 0.5675], ["N", 0.4991, 0.8308, 0.5684], ["N", 0.4981, 0.3311, 0.5677], ["N", 0.6669, 0.6661, 0.5684], ["N", 0.8321, 0.9983, 0.5683], ["N", 0.664, 0.1649, 0.5681], ["N", 0.831, 0.4986, 0.5684], ["N", 0.9974, 0.8307, 0.5685], ["N", 0.9979, 0.3309, 0.5679], ["Ga", 0.166, 0.6664, 0.5278], ["Ga", 0.3326, 0.9991, 0.5278], ["Ga", 0.1653, 0.1653, 0.5278], ["Ga", 0.333, 0.5, 0.5274], ["Ga", 0.5004, 0.8329, 0.5277], ["Ga", 0.5, 0.333, 0.5274], ["Ga", 0.6675, 0.6672, 0.5279], ["Ga", 0.8339, 0.0001, 0.5281], ["Ga", 0.6669, 0.1668, 0.5278], ["Ga", 0.8332, 0.5003, 0.5279], ["Ga", 0.9995, 0.8335, 0.5282], ["Ga", 0.9996, 0.3329, 0.5278], ["N", 0.0, 0.5, 0.5144], ["N", 0.1667, 0.8333, 0.5144], ["N", 0.0, 0.0, 0.5144], ["N", 0.1667, 0.3333, 0.5144], ["N", 0.3333, 0.6667, 0.5144], ["N", 0.3333, 0.1667, 0.5144], ["N", 0.5, 0.5, 0.5144], ["N", 0.6667, 0.8333, 0.5144], ["N", 0.5, 0.0, 0.5144], ["N", 0.6667, 0.3333, 0.5144], ["N", 0.8333, 0.6667, 0.5144], ["N", 0.8333, 0.1667, 0.5144], ["Ga", 0.0, 0.5, 0.4738], ["Ga", 0.1667, 0.8333, 0.4738], ["Ga", 0.0, 0.0, 0.4738], ["Ga", 0.1667, 0.3333, 0.4738], ["Ga", 0.3333, 0.6667, 0.4738], ["Ga", 0.3333, 0.1667, 0.4738], ["Ga", 0.5, 0.5, 0.4738], ["Ga", 0.6667, 0.8333, 0.4738], ["Ga", 0.5, 0.0, 0.4738], ["Ga", 0.6667, 0.3333, 0.4738], ["Ga", 0.8333, 0.6667, 0.4738], ["Ga", 0.8333, 0.1667, 0.4738], ["N", 0.1667, 0.6667, 0.4606], ["N", 0.3333, 1.0, 0.4606], ["N", 0.1667, 0.1667, 0.4606], ["N", 0.3333, 0.5, 0.4606], ["N", 0.5, 0.8333, 0.4606], ["N", 0.5, 0.3333, 0.4606], ["N", 0.6667, 0.6667, 0.4606], ["N", 0.8333, 1.0, 0.4606], ["N", 0.6667, 0.1667, 0.4606], ["N", 0.8333, 0.5, 0.4606], ["N", 0.0, 0.8333, 0.4606], ["N", 1.0, 0.3333, 0.4606], ["Ga", 0.1667, 0.6667, 0.42], ["Ga", 0.3333, 1.0, 0.42], ["Ga", 0.1667, 0.1667, 0.42], ["Ga", 0.3333, 0.5, 0.42], ["Ga", 0.5, 0.8333, 0.42], ["Ga", 0.5, 0.3333, 0.42], ["Ga", 0.6667, 0.6667, 0.42], ["Ga", 0.8333, 1.0, 0.42], ["Ga", 0.6667, 0.1667, 0.42], ["Ga", 0.8333, 0.5, 0.42], ["Ga", 0.0, 0.8333, 0.42], ["Ga", 1.0, 0.3333, 0.42], ["N", 0.0, 0.5, 0.4067], ["N", 0.1667, 0.8333, 0.4067], ["N", 0.0, 0.0, 0.4067], ["N", 0.1667, 0.3333, 0.4067], ["N", 0.3333, 0.6667, 0.4067], ["N", 0.3333, 0.1667, 0.4067], ["N", 0.5, 0.5, 0.4067], ["N", 0.6667, 0.8333, 0.4067], ["N", 0.5, 0.0, 0.4067], ["N", 0.6667, 0.3333, 0.4067], ["N", 0.8333, 0.6667, 0.4067], ["N", 0.8333, 0.1667, 0.4067], ["Ga", 0.0, 0.5, 0.3662], ["Ga", 0.1667, 0.8333, 0.3662], ["Ga", 0.0, 0.0, 0.3662], ["Ga", 0.1667, 0.3333, 0.3662], ["Ga", 0.3333, 0.6667, 0.3662], ["Ga", 0.3333, 0.1667, 0.3662], ["Ga", 0.5, 0.5, 0.3662], ["Ga", 0.6667, 0.8333, 0.3662], ["Ga", 0.5, 0.0, 0.3662], ["Ga", 0.6667, 0.3333, 0.3662], ["Ga", 0.8333, 0.6667, 0.3662], ["Ga", 0.8333, 0.1667, 0.3662], ["N", 0.1667, 0.6667, 0.3529], ["N", 0.3333, 1.0, 0.3529], ["N", 0.1667, 0.1667, 0.3529], ["N", 0.3333, 0.5, 0.3529], ["N", 0.5, 0.8333, 0.3529], ["N", 0.5, 0.3333, 0.3529], ["N", 0.6667, 0.6667, 0.3529], ["N", 0.8333, 1.0, 0.3529], ["N", 0.6667, 0.1667, 0.3529], ["N", 0.8333, 0.5, 0.3529], ["N", 0.0, 0.8333, 0.3529], ["N", 1.0, 0.3333, 0.3529], ["H", 0.3333, 1.0, 0.3318], ["H", 0.1667, 0.1667, 0.3318], ["H", 0.3333, 0.5, 0.3318], ["H", 0.5, 0.8333, 0.3318], ["H", 0.6667, 0.6667, 0.3318], ["H", 0.6667, 0.1667, 0.3318], ["H", 0.8333, 0.5, 0.3318], ["H", 0.0, 0.8333, 0.3318], ["H", 1.0, 0.3333, 0.3318], ["Ga", 0.9996, 0.5074, 0.0006], ["Ga", 0.1751, 0.8352, 0.9997], ["Ga", 0.0057, 0.0007, 0.9996], ["Ga", 0.1673, 0.3358, 0.9972], ["Ga", 0.3328, 0.6677, 0.0013], ["Ga", 0.3338, 0.1662, 0.998], ["Ga", 0.5027, 0.504, 0.9982], ["Ga", 0.6714, 0.8403, 0.9995], ["Ga", 0.5045, 0.0054, 0.9997], ["Ga", 0.6634, 0.3347, 0.9996], ["Ga", 0.8354, 0.6682, 0.0068], ["Ga", 0.8359, 0.1709, 0.0011], ["N", 0.1674, 0.669, 0.0145], ["N", 0.3382, 0.0052, 0.0135], ["N", 0.1687, 0.1691, 0.0121], ["N", 0.3349, 0.5002, 0.0129], ["N", 0.5041, 0.8368, 0.0131], ["N", 0.4971, 0.3352, 0.0128], ["N", 0.6689, 0.6717, 0.0131], ["N", 0.8397, 0.0045, 0.0129], ["N", 0.6705, 0.1716, 0.0136], ["N", 0.8287, 0.4993, 0.0145], ["N", 0.0052, 0.8346, 0.0132], ["N", 0.0025, 0.3382, 0.013], ["Ga", 0.1669, 0.6671, 0.0542], ["Ga", 0.3347, 0.0017, 0.0535], ["Ga", 0.168, 0.1682, 0.0529], ["Ga", 0.3329, 0.4991, 0.0531], ["Ga", 0.5004, 0.8341, 0.0535], ["Ga", 0.4988, 0.3331, 0.053], ["Ga", 0.6646, 0.6668, 0.0542], ["Ga", 0.8344, 0.0008, 0.0536], ["Ga", 0.6669, 0.1671, 0.0537], ["Ga", 0.8324, 0.4979, 0.0548], ["Ga", 0.0027, 0.8353, 0.0543], ["Ga", 0.0013, 0.3341, 0.0533], ["N", 0.0, 0.5, 0.0671], ["N", 0.1667, 0.8333, 0.0671], ["N", 0.0, 0.0, 0.0671], ["N", 0.1667, 0.3333, 0.0671], ["N", 0.3333, 0.6667, 0.0671], ["N", 0.3333, 0.1667, 0.0671], ["N", 0.5, 0.5, 0.0671], ["N", 0.6667, 0.8333, 0.0671], ["N", 0.5, 0.0, 0.0671], ["N", 0.6667, 0.3333, 0.0671], ["N", 0.8333, 0.6667, 0.0671], ["N", 0.8333, 0.1667, 0.0671], ["Ga", 0.0, 0.5, 0.1076], ["Ga", 0.1667, 0.8333, 0.1076], ["Ga", 0.0, 0.0, 0.1076], ["Ga", 0.1667, 0.3333, 0.1076], ["Ga", 0.3333, 0.6667, 0.1076], ["Ga", 0.3333, 0.1667, 0.1076], ["Ga", 0.5, 0.5, 0.1076], ["Ga", 0.6667, 0.8333, 0.1076], ["Ga", 0.5, 0.0, 0.1076], ["Ga", 0.6667, 0.3333, 0.1076], ["Ga", 0.8333, 0.6667, 0.1076], ["Ga", 0.8333, 0.1667, 0.1076], ["N", 0.1667, 0.6667, 0.1209], ["N", 0.3333, 1.0, 0.1209], ["N", 0.1667, 0.1667, 0.1209], ["N", 0.3333, 0.5, 0.1209], ["N", 0.5, 0.8333, 0.1209], ["N", 0.5, 0.3333, 0.1209], ["N", 0.6667, 0.6667, 0.1209], ["N", 0.8333, 1.0, 0.1209], ["N", 0.6667, 0.1667, 0.1209], ["N", 0.8333, 0.5, 0.1209], ["N", 0.0, 0.8333, 0.1209], ["N", 1.0, 0.3333, 0.1209], ["Ga", 0.1667, 0.6667, 0.1615], ["Ga", 0.3333, 1.0, 0.1615], ["Ga", 0.1667, 0.1667, 0.1615], ["Ga", 0.3333, 0.5, 0.1615], ["Ga", 0.5, 0.8333, 0.1615], ["Ga", 0.5, 0.3333, 0.1615], ["Ga", 0.6667, 0.6667, 0.1615], ["Ga", 0.8333, 1.0, 0.1615], ["Ga", 0.6667, 0.1667, 0.1615], ["Ga", 0.8333, 0.5, 0.1615], ["Ga", 0.0, 0.8333, 0.1615], ["Ga", 1.0, 0.3333, 0.1615], ["N", 0.0, 0.5, 0.1747], ["N", 0.1667, 0.8333, 0.1747], ["N", 0.0, 0.0, 0.1747], ["N", 0.1667, 0.3333, 0.1747], ["N", 0.3333, 0.6667, 0.1747], ["N", 0.3333, 0.1667, 0.1747], ["N", 0.5, 0.5, 0.1747], ["N", 0.6667, 0.8333, 0.1747], ["N", 0.5, 0.0, 0.1747], ["N", 0.6667, 0.3333, 0.1747], ["N", 0.8333, 0.6667, 0.1747], ["N", 0.8333, 0.1667, 0.1747], ["Ga", 0.0, 0.5, 0.2153], ["Ga", 0.1667, 0.8333, 0.2153], ["Ga", 0.0, 0.0, 0.2153], ["Ga", 0.1667, 0.3333, 0.2153], ["Ga", 0.3333, 0.6667, 0.2153], ["Ga", 0.3333, 0.1667, 0.2153], ["Ga", 0.5, 0.5, 0.2153], ["Ga", 0.6667, 0.8333, 0.2153], ["Ga", 0.5, 0.0, 0.2153], ["Ga", 0.6667, 0.3333, 0.2153], ["Ga", 0.8333, 0.6667, 0.2153], ["Ga", 0.8333, 0.1667, 0.2153], ["N", 0.1667, 0.6667, 0.2286], ["N", 0.3333, 1.0, 0.2286], ["N", 0.1667, 0.1667, 0.2286], ["N", 0.3333, 0.5, 0.2286], ["N", 0.5, 0.8333, 0.2286], ["N", 0.5, 0.3333, 0.2286], ["N", 0.6667, 0.6667, 0.2286], ["N", 0.8333, 1.0, 0.2286], ["N", 0.6667, 0.1667, 0.2286], ["N", 0.8333, 0.5, 0.2286], ["N", 0.0, 0.8333, 0.2286], ["N", 1.0, 0.3333, 0.2286], ["H", 0.3333, 1.0, 0.2497], ["H", 0.1667, 0.1667, 0.2497], ["H", 0.3333, 0.5, 0.2497], ["H", 0.5, 0.8333, 0.2497], ["H", 0.6667, 0.6667, 0.2497], ["H", 0.6667, 0.1667, 0.2497], ["H", 0.8333, 0.5, 0.2497], ["H", 0.0, 0.8333, 0.2497], ["H", 1.0, 0.3333, 0.2497], ["O", 0.278, 0.6786, 0.8112], ["In", 0.3482, 0.3243, 0.7611], ["In", 0.8285, 0.1955, 0.7225], ["O", 0.178, 0.0005, 0.6684], ["In", 0.6677, 0.6562, 0.6439], ["In", 0.0081, 0.3807, 0.9453], ["O", 0.0002, 0.6573, 0.677], ["N", 0.6853, 0.5606, 0.8414], ["O", 0.1574, 0.079, 0.8321], ["In", 0.6354, 0.696, 0.9345], ["Lu", 0.6877, 0.4144, 0.7565], ["O", 0.8824, 0.3152, 0.9106], ["O", 0.2074, 0.8513, 0.9629], ["O", 0.4955, 0.9893, 0.62], ["O", 0.7623, 0.6746, 0.9061], ["N", 0.3896, 0.9954, 0.7234], ["O", 0.0284, 0.3492, 0.7264], ["Lu", 0.8368, 0.0076, 0.6487], ["O", 0.3254, 0.6702, 0.9638], ["In", 0.5757, 0.1604, 0.8717], ["In", 0.882, 0.0315, 0.9412], ["O", 0.3752, 0.9566, 0.7935], ["In", 0.0008, 0.9492, 0.8048], ["In", 0.6705, 0.1742, 0.642], ["O", 0.526, 0.0159, 0.9621], ["N", 0.7679, 0.2606, 0.6845], ["N", 0.8243, 0.159, 0.6211], ["Lu", 0.7845, 0.2675, 0.8121], ["Lu", 0.611, 0.8955, 0.8859], ["O", 0.7694, 0.3497, 0.8553], ["In", 0.0235, 0.6961, 0.7216], ["N", 0.6003, 0.8164, 0.7951], ["O", 0.0109, 0.9786, 0.961], ["N", 0.8712, 0.8918, 0.8419], ["In", 0.5089, 0.3802, 0.8277], ["N", 0.8043, 0.9933, 0.7332], ["In", 0.2404, 0.0547, 0.7096], ["O", 0.1087, 0.0325, 0.8992], ["O", 0.7093, 0.8609, 0.9617], ["O", 0.6372, 0.3223, 0.9623], ["In", 0.5622, 0.1526, 0.7019], ["O", 0.1537, 0.819, 0.6212], ["Lu", 0.1458, 0.6455, 0.6471], ["Lu", 0.1964, 0.4665, 0.8222], ["In", 0.1753, 0.9803, 0.9365], ["O", 0.8388, 0.5189, 0.7265], ["O", 0.7555, 0.4319, 0.7971], ["In", 0.389, 0.5595, 0.8784], ["O", 0.3543, 0.3803, 0.9034], ["O", 0.5018, 0.4967, 0.6184], ["N", 0.1831, 0.6868, 0.7431], ["O", 0.0471, 0.8873, 0.7244], ["O", 0.1529, 0.4786, 0.6674], ["O", 0.6427, 0.9633, 0.6745], ["N", 0.1563, 0.3298, 0.9572], ["In", 0.326, 0.0523, 0.8267], ["In", 0.5127, 0.4815, 0.7074], ["O", 0.9663, 0.5153, 0.9643], ["In", 0.1982, 0.7621, 0.7838], ["O", 0.8114, 0.822, 0.673], ["O", 0.0125, 0.1782, 0.6714], ["O", 0.5564, 0.0258, 0.9067], ["O", 0.3261, 0.8186, 0.6692], ["In", 0.1851, 0.4984, 0.7496], ["In", 0.4722, 0.8595, 0.8242], ["O", 0.6659, 0.8314, 0.6206], ["N", 0.3537, 0.5427, 0.7162], ["O", 0.9972, 0.4967, 0.6196], ["In", 0.729, 0.0068, 0.7741], ["Lu", 0.898, 0.5858, 0.8256], ["N", 0.4644, 0.7037, 0.9128], ["Lu", 0.976, 0.4022, 0.8719], ["O", 0.8869, 0.1472, 0.8016], ["In", 0.3313, 0.5098, 0.9413], ["O", 0.3263, 0.6683, 0.6198], ["In", 0.4991, 0.3332, 0.6439], ["N", 0.5138, 0.5163, 0.959], ["In", 0.671, 0.8317, 0.7037], ["In", 0.0029, 0.3261, 0.6388], ["O", 0.3359, 0.1605, 0.6191], ["In", 0.3326, 0.4966, 0.6421], ["In", 0.162, 0.1593, 0.6415], ["O", 0.4987, 0.6575, 0.665], ["O", 0.3265, 0.1595, 0.959], ["Lu", 0.1739, 0.3383, 0.6982], ["N", 0.2886, 0.46, 0.7816], ["O", 0.5194, 0.7372, 0.8532], ["O", 0.5184, 0.2798, 0.7275], ["O", 0.6124, 0.3097, 0.9066], ["N", 0.1765, 0.3326, 0.6191], ["N", 0.6364, 0.492, 0.6732], ["N", 0.5615, 0.5138, 0.7523], ["In", 0.4746, 0.1026, 0.762], ["O", 0.0353, 0.7699, 0.8025], ["O", 0.4872, 0.1525, 0.6631], ["In", 0.8692, 0.0813, 0.8438], ["O", 0.8386, 0.1737, 0.9614], ["Lu", 0.9843, 0.8218, 0.6493], ["O", 0.8097, 0.9505, 0.9023], ["O", 0.2401, 0.8636, 0.9097], ["O", 0.8355, 0.6707, 0.6209], ["O", 0.4358, 0.2409, 0.7901], ["In", 0.0035, 0.0203, 0.7486], ["In", 0.4937, 0.6456, 0.7681], ["N", 0.6959, 0.1829, 0.762], ["N", 0.9892, 0.9851, 0.6229], ["Lu", 0.2257, 0.2147, 0.8706], ["Lu", 0.7397, 0.5013, 0.8826], ["N", 0.1949, 0.1923, 0.7314], ["O", 0.198, 0.5603, 0.8701], ["N", 0.4305, 0.2115, 0.8557], ["O", 0.6553, 0.3278, 0.6196], ["O", 0.3279, 0.3258, 0.6692], ["O", 0.0477, 0.2589, 0.8593], ["Lu", 0.9299, 0.8455, 0.883], ["In", 0.3541, 0.7966, 0.7126], ["Lu", 0.3786, 0.8464, 0.938], ["In", 0.497, 0.8254, 0.6444], ["In", 0.8048, 0.4678, 0.6838], ["In", 0.1815, 0.7479, 0.874], ["O", 0.3439, 0.9006, 0.8509], ["O", 0.3417, 0.4188, 0.8439], ["Lu", 0.6775, 0.1934, 0.9364], ["Lu", 0.4772, 0.3302, 0.9364], ["In", 0.6739, 0.7328, 0.8279], ["N", 0.4592, 0.6868, 0.7241], ["In", 0.3248, 0.9855, 0.6421], ["N", 0.6574, 0.0519, 0.8453], ["N", 0.9628, 0.6486, 0.8704], ["O", 0.988, 0.4421, 0.8233]]}, "definitions": "The barrier for holes is the channel's valence edge less the insulator's, and that for electrons is the insulator's conduction edge less the channel's. By our own rule, the glass's valence edge passes over one filled level for every 20 anions, which in oxides usually puts it 0.2 to 0.7 eV under the highest, and with nitrogen can put it further. Its conduction edge passes over up to as many empty levels that are spread over fewer than ten atoms.", "run_times": ["r²SCAN and HSE06 on the channel's crystal (4 atoms): 11 s on 16 vCPUs (Intel Xeon).", "melt, quench and vibrations of the glass with PET-MAD, 6 runs (115 atoms): 1,849 to 3,394 s each on 4 vCPUs (AMD EPYC).", "r²SCAN relaxation of the glass in the DFT code, 6 runs (115 atoms): 380 to 664 s each on 16 vCPUs (AMD EPYC, Intel Xeon).", "levels of the glass in the DFT code, once with HSE06 and twice with dielectric-dependent PBE0, 6 runs (115 atoms): 629 to 1,023 s each on 16 vCPUs (AMD EPYC, Intel Xeon).", "melt and quench of the insulator on the channel with PET-MAD, 10 runs (298 atoms): 727 to 1,583 s each on 16 vCPUs (AMD EPYC, Intel Xeon).", "r²SCAN relaxation of the stack in the DFT code, 10 runs (388 atoms): 654 to 1,577 s each on 16 vCPUs (AMD EPYC, Intel Xeon)."]}